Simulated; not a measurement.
{"formula": "La3FeGaS7", "space_group": "P6_3", "property": "lattice thermal conductivity", "of": {"temperature_K": 600}, "method": {"name": "the phonons' Boltzmann equation with three-phonon, four-phonon and isotope scattering but none by spins, and wave-like tunnelling between branches, on forces from r²SCAN", "program": "The DFT code, phono3py 4.13 and FourPhonon 1.3, with our own scripts for the force constants", "known_error": "In our tests near 300 K, some in PBEsol, crystals that were too anharmonic for this method or had imaginary modes came out at 0.3 to 4 times the measured value."}, "notes": ["An element's sites are numbered in the order in which the structure lists them.", "Wavevectors q are in the reciprocal axes of the conventional cell.", "The remaining notes are on the crystal's structure and ground state.", "r²SCAN can choose the wrong magnetic order, or give one to a crystal that really has none."], "caution": "Some of these results are doubtful; see the notes after them.", "values": {"conductivity_W_per_m_K": null}, "structure": {"cell": {"a": 10.194, "c": 6.095}, "sites": [["La", "6c", 0.1426, 0.3738, 0], ["Fe", "2a", 0, 0, 0.207], ["Ga", "2b", "1/3", "2/3", 0.5801], ["S", "2b", "1/3", "2/3", 0.2133], ["S", "6c", 0.0886, 0.2287, 0.451], ["S", "6c", 0.0983, 0.5791, 0.7264]], "relaxed_in": "r²SCAN", "starting_structure": "a measured one from the Crystallography Open Database"}, "ground_state": {"method": "r²SCAN", "program": "dft", "energy_above_hull_meV_per_atom": 0, "magnetic_order": "antiferromagnetic", "kind_of_order_is_decided_in_this_method": false}, "notes_on_the_results": {"notes": ["The conductivity isn't settled, since at 600 K the calculated widths of its phonons are on average 13.4% of their frequencies, and we trust this perturbation theory only up to 8%. The fitted force constants give no imaginary phonon.", "The solution itself came to 0.55 W/(m K), as a mean over directions. That and the figures below may be far off, and count as no values. In our tests, crystals that were too anharmonic mostly came out at 0.4 to 0.9 times their measured conductivities, but CuI at 4 times. The force constants were fitted to the forces in 30 randomly displaced supercells, with Born charges found by perturbation theory with PBEsol+U, on the crystal as relaxed in that, with a U of 3.5 eV on Fe.", "By direction, the solution came to 0.49 W/(m K) in the plane of a and b, and 0.68 along c.", "The forces are those of the antiferromagnetic state that was calculated, at 0 K. Its spins then have less symmetry than the crystal, so the fit averages the force constants over their domains, and misses the harmonic forces by 1.5%. Heat that the spins carry is left out, and so is their scattering of phonons. That scattering would lower the lattice's part, above all where the spins are disordered. In our test at 300 K, MnF₂, MnO and MnTe, and NiO and Fe₂O₃ with a U, came out at 0.7 to 1.4 times their measured conductivities, but Cr₂O₃ at 3.4 times.", "The heat capacity is 1.78 MJ/(m³ K). In displacements as large as classical thermal motion's, the cubic forces are 26% of the harmonic ones. The strongest bonds set that figure, which says little of a loosely held atom. Over all the modes, most of which carry little heat, the phonons' widths are on average 13.4% of their frequencies. Four-phonon collisions make 29% of the scattering of those that carry the heat.", "Half of the heat is carried by phonons below 36 cm⁻¹, and nine tenths below 131, in a spectrum that reaches 386 and whose widest gap runs from 293 to 332. Half is carried by free paths of over 4.5 nm, in modes that hold 0.45% of the heat capacity. Half is carried by phonons that are faster than 2.0 km/s, and half by those that live longer than 1.8 ps. These medians follow whichever modes still carry the heat, so more scattering can raise them.", "By frequency, in steps of 20 cm⁻¹ from zero, the shares of the heat are 12, 49, 13, 9, 3, 2, 3, 2 and 2%, with 4% above 180. By branch, counted from the lowest at each wavevector, the first 6 carry 17, 25, 24, 3, 3 and 3%, and the other 66 together 24%.", "These are the 8 modes with the largest shares of the heat on this mesh of 275 wavevectors, each with its number of equivalent wavevectors, its frequency, speed and lifetime, and their joint share: branch 2 at q = (1/5, 0, 0), ×6, 21 cm⁻¹, 2.6 km/s, 11 ps, 10.7%; branch 3 at q = (1/5, 0, 1/11), ×12, 39 cm⁻¹, 3.9 km/s, 2.0 ps, 7.2%; branch 3 at q = (0, 0, 1/11), ×2, 21 cm⁻¹, 4.1 km/s, 13 ps, 6.9%; branch 3 at q = (1/5, 0, 0), ×6, 32 cm⁻¹, 3.9 km/s, 2.2 ps, 5.0%; branch 1 at q = (0, 0, 1/11), ×2, 12 cm⁻¹, 2.6 km/s, 20 ps, 4.2%; branch 1 at q = (1/5, 0, 1/11), ×12, 17 cm⁻¹, 2.1 km/s, 2.8 ps, 2.9%; branch 1 at q = (1/5, 0, 2/11), ×12, 25 cm⁻¹, 2.0 km/s, 3.6 ps, 2.6%; branch 2 at q = (1/5, 1/5, 0), ×6, 35 cm⁻¹, 2.4 km/s, 4.2 ps, 2.4%. The modes nearest Γ also stand for the longer waves that the mesh misses, so their shares, and those of the lowest frequencies, depend on the mesh. The four-phonon rates are sampled at random, so the lifetime and share of a mode that is scattered mostly that way can be far off.", "It would be 22% higher without four-phonon scattering, the same with one isotope of each element, and the same by relaxation times. Tunnelling between modes gives 60% of it, or 0.33 W/(m K), which is left out of the shares of the heat above. Our own correction for the longest sound waves, which phono3py's mesh samples poorly, gives 6% of the conductivity. In grains of 100 nm, whose walls scatter every phonon, it is 0.53 W/(m K), or 96% as much. Of the heat in those grains, tunnelling aside, half is carried below 39 cm⁻¹ and nine tenths below 139, and the lowest three branches carry 63%. With the bulk crystal's tunnelling, the conductivity within such a grain is 0.47 W/(m K) along a, 0.47 along b and 0.64 along c. Tunnelling isn't calculated again for the mean values without four-phonon scattering, with one isotope of each element and in grains, but is held at 0.33 W/(m K).", "By the fitted force constants, the lowest optical mode at Γ is 51 cm⁻¹, moving the atoms mostly perpendicular to c, with 80% of its kinetic energy on La and 16% on S (11% on S2); and the lowest mode of the waves that double the cell, at M, is 25 cm⁻¹, moving the atoms mostly perpendicular to c, with 69% of its kinetic energy on La and 21% on S (11% on S3). Under 40 cm⁻¹ the fit can be off by tens of cm⁻¹, and can hide a weak instability.", "At 600 K its phonons are strongly damped. Heat then also shifts their frequencies, which is left out, and can change the value by a third or more.", "A separate calculation of its harmonic spectrum, by frozen waves, found no imaginary mode at its own wavevectors.", "The remaining notes are on the crystal's structure and ground state.", "The magnetic order is undecided, since the states that were compared may fill their orbitals differently.", "A distortion to a lower symmetry strains the crystal by up to 0.6% and shifts atoms by up to 0.04 Å, which is averaged out in the structure that is given.", "Without a U, the gap in r²SCAN of a compound with moments on an open d shell can be several times too narrow."]}, "run_times": {"this_property": ["Drawing of randomly displaced supercells: 3 s on 4 vCPUs (AMD EPYC).", "r²SCAN single point, 32 runs (spin-polarised): from 3.2 min (144 atoms, 2 k-points) to 19 min (144 atoms, 2×2×2 k-mesh) on 16 vCPUs (AMD EPYC), summing to 4.8 h.", "r²SCAN single point, 2 runs (240 atoms, 2×2×2 k-mesh, spin-polarised): 24 to 57 min each on 32 vCPUs.", "PBEsol+U single point, 3 runs (spin-polarised): from 65 s (24 atoms, 80 k-points) to 2.7 min (48 atoms, 40 k-points) on 16 vCPUs, summing to 4.9 min.", "PBEsol+U search for the lowest filling of the orbitals, with its SCF unconverged (48 atoms, 4 k-points, spin-polarised, light settings): 8.3 min on 4 vCPUs (AMD EPYC).", "PBEsol+U relaxation (48 atoms, 12 k-points, spin-polarised, 6 steps): 2.0 min on 16 vCPUs (AMD EPYC).", "PBEsol+U single point with band energies, 2 runs (24 atoms, 80 k-points, spin-polarised): 91 s (bands at 52 k-points) and 2.3 min (bands at 70 k-points) on 16 vCPUs (AMD EPYC).", "PBEsol+U DFPT permittivity and Born charges with their ground state (24 atoms, 32 k-points, 256-point k-mesh for the field's response in a reduced basis, spin-polarised): 21 min on 32 vCPUs (Intel Xeon).", "phono3py and FourPhonon, phonon Boltzmann transport with three-phonon scattering and randomly sampled four-phonon processes, after a fit of force constants to given forces (24 atoms, 275 three-phonon q-points): 3.3 min on 16 vCPUs (AMD EPYC).", "Together these used 136 vCPU-hours."]}}